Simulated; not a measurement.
{"formula": "K2Co2PdSe4", "space_group": "Fmmm", "property": "orbital make-up of the electronic states", "method": {"name": "r²SCAN, with Löwdin's projections of the states", "program": "our DFT code", "known_error": "In our tests on 61 crystals, our DFT code and VASP agreed within 0.05 eV on a centre and 1 point on a share nine times in ten, but another choice of orbitals often changes a share by 10 to 60% of itself, and typically moves a centre by 0.1 eV, or by 0.3 for an early metal's d and 0.7 for a metal's p."}, "notes": ["Our DFT code projects the states on free atoms' orbitals, made orthogonal by Löwdin's method, and our own script averages over energy, so counts and shares are approximate.", "A shell's centre is the mean energy of the middle 80% of its filled states, over all its element's atoms, and its marks are the means around their 10% and 90% points. Its count includes its share of the bonds, so a formally empty shell has one too.", "Energies are from the valence-band top, and states are counted down to −12 eV, or −17 for K 3p and Se 4p. A shell may have gaps between its marks, so its centre is a mean and needn't be a level. Weight in a distant band can pull a mark far out, and the centre too.", "The shares of the highest filled and the lowest empty state are means over any states that are degenerate with them. Those within 0.3 eV can differ, since a flatter band nearby can outweigh that state.", "The rest of the states lies in shells that aren't named, such as most elements' outer s, or in no orbital, as between the atoms. Most metals' empty p shells aren't projected on, so their neighbours' counts and shares take in part of that weight.", "These states are calculated without spin–orbit coupling, which would split Se 4p.", "The remaining notes are on the crystal's structure and ground state.", "r²SCAN's large moments can open a gap in a chalcogenide or pnictide of Fe, Co or Ni that is really a metal, as FeSe is, though a real gap may also be over twice as wide.", "r²SCAN can choose the wrong magnetic order, or give one to a crystal that really has none."], "caution": "The crystal's structure or ground state is in some doubt; see the notes after the results.", "values": {"filled_shells": {"K 3p": {"electrons_per_atom": 6.0, "centre_eV": -14.76, "lower_mark_eV": -14.9, "upper_mark_eV": -14.6}, "Co 3d": {"electrons_per_atom": 7.7, "centre_eV": -1.8, "lower_mark_eV": -4.0, "upper_mark_eV": -0.3}, "Pd 4d": {"electrons_per_atom": 9.0, "centre_eV": -3.1, "lower_mark_eV": -5.1, "upper_mark_eV": -1.6}, "Se 4p": {"electrons_per_atom": 4.7, "centre_eV": -3.45, "lower_mark_eV": -5.4, "upper_mark_eV": -1.2}}, "shares_within_0.3_eV_of_the_valence_band_top_percent": {"Co 3d": 70, "Se 4p": 20, "Pd 4d": 5, "the rest": 5}, "shares_within_0.3_eV_of_the_conduction_band_bottom_percent": {"Se 4p": 45, "Co 3d": 38, "Pd 4d": 6, "the rest": 11}, "shares_of_the_highest_filled_state_percent": {"Co 3d": 80, "Se 4p": 10, "Pd 4d": 5, "the rest": 5}, "shares_of_the_lowest_empty_state_percent": {"Co 3d": 41, "Se 4p": 40, "Pd 4d": 3, "the rest": 16}}, "structure": {"cell": {"a": 6.084, "b": 10.632, "c": 13.532}, "sites": [["K", "8i", 0, 0, 0.347], ["Co", "8e", 0.25, 0.25, 0], ["Pd", "4a", 0, 0, 0], ["Se", "16m", 0, 0.1747, 0.1195]], "relaxed_in": "r²SCAN", "starting_structure": "a calculated one, made by putting other elements into a structure from the Materials Project or the Crystallography Open Database and relaxing it with the learned potential PET-OMat"}, "ground_state": {"method": "r²SCAN", "program": "our DFT code", "energy_above_hull_meV_per_atom": 66, "magnetic_order": "antiferromagnetic"}, "notes_on_the_results": {"notes": ["The highest energy at which K 3p holds most of the states is −14.67 eV, with no empty range between that and the next filled states.", "The remaining notes are on the crystal's structure and ground state.", "Against the structure on which the magnetic orders were first compared, the lowest one's relaxation strains the crystal by up to 2.6%."]}, "run_times": {"this_property": ["Our DFT code, r²SCAN single point with density of states (9 atoms, 6×6×6 k-mesh, 11×11×11 k-mesh for the density of states, spin-polarised): 2.6 min on 16 vCPUs (Intel Xeon)."]}}